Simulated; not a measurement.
{"formula": "KPb2UCl8", "space_group": "P2/m", "property": "magnetic ordering temperature, exchange couplings and magnons", "method": {"name": "r²SCAN+U (U = 1 eV on uranium) fit to collinear orders' energies, with a classical Monte Carlo", "program": "The DFT code and UppASD 6.0.2", "known_error": "Our tests had too few crystals with such spins to give its error."}, "notes": ["These values belong to the calculated collinear order, which may well not be the real one, and another order would have others.", "The couplings are from the energies of collinear orders, with the relaxed crystal held. 12 runs were made, in cells of up to 24 atoms. The k-meshes have 12 to 16 points.", "The Curie–Weiss temperature is much rougher than an ordering temperature, and can have the wrong sign where couplings compete.", "With the same couplings, quantum spins S would have mean-field and Curie–Weiss temperatures (S + 1)/S times as large as these classical ones.", "With a U the couplings and magnons may still be too strong. Classical spins order too low, which can hide that in the temperature.", "The remaining notes are on the crystal's structure and ground state.", "The ground state's moments on uranium are the spins alone, without the orbital moments that spin–orbit coupling brings. The real moments on uranium, and their order, may be quite different, or they may vanish.", "Without spin–orbit coupling, the gap in r²SCAN+U of a compound of Pb, Bi or Po can be far wider than the real one, as it is in PbTe and Bi₂Te₃.", "With spin–orbit coupling a gap in r²SCAN+U is usually too narrow, so it needn't be nearer the real one than the gap without.", "r²SCAN+U can choose the wrong magnetic order, or give one to a crystal that really has none."], "caution": "Some of these results are doubtful; see the notes after them.", "values": {"curie_temperature_K": null}, "structure": {"cell": {"a": 6.587, "b": 8.924, "c": 6.802, "beta": 90.54}, "sites": [["K", "1a", 0, 0, 0], ["Pb", "2l", 0.5, 0.2442, 0.5], ["U", "1b", 0, 0.5, 0], ["Cl", "2m", 0.2708, 0, 0.6365], ["Cl", "2n", 0.2463, 0.5, 0.667], ["Cl", "4o", 0.2414, 0.2736, 0.1539]], "relaxed_in": "r²SCAN+U (U = 1 eV on uranium)", "starting_structure": "a calculated one from the Alexandria database"}, "ground_state": {"method": "r²SCAN+U", "program": "dft", "energy_above_hull_meV_per_atom": 56, "magnetic_order": "ferromagnetic", "kind_of_order_is_decided_in_this_method": false}, "notes_on_the_results": {"notes": ["The fit is too poor for any of the figures below to be given as a value. Such a misfit comes from couplings of more than two spins, from orbitals that are filled differently in different orders, or from longer couplings than could be fitted.", "They are fitted to E = −Σ J e·e over pairs of unit vectors, so a positive J favours parallel spins. There are 3 couplings, out to 8.9 Å, which take in those of longer bonds. Of the couplings, 2 are too small to tell from none, and taken as none. The fit misses the energies by 0.06 meV per spin, where those energies span 0.18 meV per spin. The spins are U 3.0 μB, by the orders' net moments. Spin–orbit coupling is left out, and the functional describes the f moments of U badly, so what follows may be far from the truth.", "The chief couplings in meV, each with the first atom's number of such neighbours: U–U +0.05 (2 at 6.59 Å).", "All of one atom's couplings add up to: U +0.10 meV.", "In the model this order is stable against every small turn, so no spiral, canting or other order lies lower.", "In a classical Monte Carlo (UppASD) it orders at 0.01 K, against 0.39 K in mean field. Its couplings of over a twentieth of the strongest join the spins only into chains. The Monte Carlo's figure then rests on what little holds the order together, and on the shape of the sample that was simulated, so it isn't given as a value. Whether and where the real crystal orders would also depend on quantum fluctuations and on the anisotropy, which is left out. The Curie–Weiss temperature is +0.39 K for these classical spins.", "Magnons, by UppASD's linear spin-wave theory without anisotropy: their band is 0.13 meV wide, and some spins twist almost freely, at least in one direction, so no stiffness is given for the long waves.", "The remaining notes are on the crystal's structure and ground state.", "The magnetic order is undecided, since the lowest states are too close to rank with confidence."]}, "run_times": {"this_property": ["r²SCAN+U single point, 4 runs (24 atoms, 16 k-points, spin-polarised): 36 to 96 s each on 16 vCPUs (Intel Xeon), summing to 3.5 min.", "r²SCAN+U single point, 8 runs (24 atoms, 12 k-points, spin-polarised): 45 to 78 s each on 4 vCPUs (AMD EPYC), summing to 8.6 min.", "UppASD, classical Heisenberg Monte Carlo temperature scan with the model's ground state and spin waves (1 spin and 1 coupling per cell, supercells of some thousands of spins): 28 s on 16 vCPUs (AMD EPYC).", "Together these used 98 vCPU-minutes."]}}